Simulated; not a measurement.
{"material": "amorphous Mg₁O₀.₇₃N₀.₁₈ on InAlAs₂", "family": "amorphous insulators on silicon, germanium and other cubic channels", "design": {"channel": "InAlAs2", "host": "Mg", "guest": null, "share": 0.3, "nitrogen": 0.2}, "what": "one periodic stack of amorphous Mg₁O₀.₇₃N₀.₁₈ and InAlAs₂(001), with two interfaces", "formula": "Al24In24Mg98As40N20O80", "method": "A stack is periodic, with two abrupt interfaces on InAlAs₂(001), and has no native oxide, interlayer, hydrogen or fixed charge. Both of the channel's faces end in Al and In. The insulator has just enough extra anions to take the electrons of the faces' cut bonds. The channel is an unstrained, ordered cell of eight atoms, and not a random alloy. The insulator was melted and quenched between the faces by the learned potential PET-MAD, with every mass set to 25 u, under restraints that keep the channel whole, its back bonds free of anions, the anions apart and the film unpolarised. Then r²SCAN relaxed it for up to about eight steps at one k-point, with the channel's inner planes held, and lined up the two sides by the potentials at their atoms. The insulator's edges are medians over 6 cells of the glass alone, which PET-MAD quenched and r²SCAN relaxed. They are from PBE0 with 1/ε∞ of exact exchange, in one snapshot of PET-MAD's zero-point and 300 K vibrations. The channel's edges are HSE06's at r²SCAN's lattice, with the valence edge raised as spin–orbit coupling raises r²SCAN's. The code is our DFT code, but for the channel's lattice and spin–orbit shift and the glass's ε∞, which are VASP's.", "check_against_measurements": {"summary": "This method failed its check, against internal photoemission from one group on 12 channels and photoemission from seven groups on silicon. Between channels, a change in the insulator's conduction edge over the channel's valence edge was 0.68 eV off (root mean square), where 0.5 was allowed and predicting no change gives 0.70. A change of insulator was 0.69 eV off for electrons, against 0.64, and 0.87 for holes, against 0.92. Without silica, both were about twice as far off as predicting no change. Against internal photoemission, the conduction edges of insulators other than silica lay 0.5 eV too low on silicon, on average, and 0.5 eV too high on germanium. Barriers for holes were 0.7 eV too high on average, and Al₂O₃'s and HfO₂'s on silicon 0.9 to 2.3 eV too high. Nine of the alloy channels weren't compared, SiGe among them. The channel's gap, which the barrier for electrons subtracts, is unchecked, as are the density, the permittivity and the bonds.", "properties": {}}, "caveats": ["The potential feels no long-range field, and it sets where the ions near the interface end up, and so the interface's dipole. Melting eight pairs again in r²SCAN moved their mean barriers by up to 0.7 eV, and the standard errors leave that out.", "A stack has a gap if r²SCAN gives it over 0.3 eV at its one k-point. The others are averaged in, and the mean is unsound if they are the majority.", "By our own rule, a cell is partly crystallised if its cations' strongest Bragg peak is over half a perfect crystal's. Glassy ones have 0.15 to 0.4 of it, and some lie between.", "The hybrid's gaps of these glasses can miss those of real films by about 2 eV either way. Silica's is 9.9 eV against a measured 8.9 (Afanas'ev and Stesmans, 2000)."], "this_stack": {"electron_barrier_ev": 1.176, "hole_barrier_ev": 1.28, "r2scan_gap_at_one_k_point_ev": 1.037}, "mean_of_all_stacks": {"electron_barrier_ev": 0.876, "hole_barrier_ev": 1.582, "percent_with_a_gap": 100.0}, "partly_crystallised": false, "strongest_bragg_peak_of_the_cations": 0.166, "mean_atom_of_the_channel_faces": {"bonds_to_insulator_anions": 2.0, "bonds_to_insulator_cations": 0.688, "bonds_along_the_face": 0.0, "share_with_under_four_bonds": 0.125}, "largest_force_left_ev_angstrom": 0.095, "quench_ps": 14.4, "structure_from_learned_potential": {"lattice_angstrom": [[11.771, 0.0, 0.0], [0.0, 11.771, 0.0], [0.0, 0.0, 34.224]], "sites_fractional": [["Al", 0.9944, 0.001, 0.4263], ["In", 0.3283, 0.3106, 0.4201], ["Al", 0.0244, 0.5319, 0.4324], ["In", 0.3066, 0.7763, 0.4173], ["Al", 0.4895, 0.9835, 0.4305], ["In", 0.6785, 0.2119, 0.4294], ["Al", 0.4764, 0.5394, 0.4402], ["In", 0.7755, 0.7948, 0.4385], ["As", 0.1227, 0.3755, 0.3918], ["As", 0.3949, 0.1262, 0.3855], ["As", 0.118, 0.8729, 0.3875], ["As", 0.3994, 0.6192, 0.3779], ["As", 0.5946, 0.3772, 0.3866], ["As", 0.8726, 0.1362, 0.391], ["As", 0.6204, 0.8746, 0.3886], ["As", 0.8858, 0.6412, 0.3914], ["Al", 0.0013, 0.254, 0.3461], ["In", 0.2486, 0.0035, 0.3438], ["Al", 0.9998, 0.7525, 0.3443], ["In", 0.2454, 0.4967, 0.3423], ["Al", 0.5039, 0.2519, 0.341], ["In", 0.7524, 0.0033, 0.3442], ["Al", 0.5107, 0.7548, 0.3415], ["In", 0.7491, 0.4993, 0.3473], ["As", 0.1142, 0.125, 0.3009], ["As", 0.3858, 0.375, 0.3009], ["As", 0.1142, 0.625, 0.3009], ["As", 0.3858, 0.875, 0.3009], ["As", 0.6142, 0.125, 0.3009], ["As", 0.8858, 0.375, 0.3009], ["As", 0.6142, 0.625, 0.3009], ["As", 0.8858, 0.875, 0.3009], ["Al", 0.0, 0.0, 0.258], ["In", 0.25, 0.25, 0.258], ["Al", 0.0, 0.5, 0.258], ["In", 0.25, 0.75, 0.258], ["Al", 0.5, 0.0, 0.258], ["In", 0.75, 0.25, 0.258], ["Al", 0.5, 0.5, 0.258], ["In", 0.75, 0.75, 0.258], ["As", 0.1142, 0.375, 0.215], ["As", 0.3858, 0.125, 0.215], ["As", 0.1142, 0.875, 0.215], ["As", 0.3858, 0.625, 0.215], ["As", 0.6142, 0.375, 0.215], ["As", 0.8858, 0.125, 0.215], ["As", 0.6142, 0.875, 0.215], ["As", 0.8858, 0.625, 0.215], ["Al", 0.0, 0.25, 0.172], ["In", 0.25, 0.0, 0.172], ["Al", 0.0, 0.75, 0.172], ["In", 0.25, 0.5, 0.172], ["Al", 0.5, 0.25, 0.172], ["In", 0.75, 0.0, 0.172], ["Al", 0.5, 0.75, 0.172], ["In", 0.75, 0.5, 0.172], ["As", 0.1142, 0.125, 0.129], ["As", 0.3858, 0.375, 0.129], ["As", 0.1142, 0.625, 0.129], ["As", 0.3858, 0.875, 0.129], ["As", 0.6142, 0.125, 0.129], ["As", 0.8858, 0.375, 0.129], ["As", 0.6142, 0.625, 0.129], ["As", 0.8858, 0.875, 0.129], ["Al", 0.0039, 0.9973, 0.0893], ["In", 0.2469, 0.2571, 0.0849], ["Al", 0.0017, 0.4974, 0.0849], ["In", 0.2611, 0.7389, 0.085], ["Al", 0.5028, 0.9966, 0.0854], ["In", 0.7463, 0.2541, 0.0851], ["Al", 0.4955, 0.5053, 0.0864], ["In", 0.7426, 0.7541, 0.0867], ["As", 0.1153, 0.3834, 0.0382], ["As", 0.3906, 0.1257, 0.0433], ["As", 0.1173, 0.8721, 0.0455], ["As", 0.4047, 0.6312, 0.0381], ["As", 0.6024, 0.3822, 0.0424], ["As", 0.8988, 0.1257, 0.0482], ["As", 0.6133, 0.8734, 0.0396], ["As", 0.874, 0.6236, 0.0432], ["Al", 0.0134, 0.2297, 0.9986], ["In", 0.2092, 0.0468, 0.0114], ["Al", 0.9779, 0.7639, 0.0054], ["In", 0.2847, 0.486, 0.9977], ["Al", 0.4801, 0.2642, 0.9961], ["In", 0.7879, 0.9773, 0.0078], ["Al", 0.5232, 0.772, 0.9792], ["In", 0.7169, 0.5291, 0.9995], ["O", 0.5329, 0.5312, 0.541], ["N", 0.0403, 0.7812, 0.6268], ["N", 0.0094, 0.0032, 0.5481], ["O", 0.6988, 0.4459, 0.7755], ["Mg", 0.3647, 0.0882, 0.8716], ["N", 0.8004, 0.0141, 0.7362], ["Mg", 0.8387, 0.0666, 0.5759], ["Mg", 0.8861, 0.1252, 0.703], ["Mg", 0.3266, 0.6374, 0.7291], ["Mg", 0.4071, 0.9419, 0.7147], ["O", 0.4265, 0.4834, 0.9018], ["O", 0.7399, 0.7458, 0.8666], ["O", 0.8894, 0.9363, 0.8083], ["Mg", 0.6884, 0.4742, 0.6542], ["O", 0.6961, 0.8049, 0.4953], ["Mg", 0.7486, 0.2547, 0.9649], ["Mg", 0.8069, 0.4558, 0.8998], ["Mg", 0.2513, 0.4241, 0.7869], ["Mg", 0.0018, 0.2741, 0.9175], ["O", 0.9016, 0.8634, 0.9765], ["O", 0.7953, 0.9046, 0.5774], ["O", 0.9414, 0.5653, 0.9027], ["O", 0.9688, 0.7484, 0.5352], ["Mg", 0.9655, 0.87, 0.5835], ["O", 0.2336, 0.1656, 0.8951], ["O", 0.3206, 0.1468, 0.818], ["O", 0.0775, 0.3556, 0.6509], ["Mg", 0.3318, 0.3152, 0.5204], ["Mg", 0.004, 0.8842, 0.5034], ["O", 0.8995, 0.3331, 0.8756], ["Mg", 0.5478, 0.4005, 0.4977], ["O", 0.2856, 0.9318, 0.6676], ["Mg", 0.3452, 0.7861, 0.5001], ["N", 0.374, 0.907, 0.454], ["Mg", 0.0875, 0.1864, 0.651], ["N", 0.138, 0.8356, 0.8214], ["Mg", 0.2739, 0.9585, 0.8108], ["N", 0.8818, 0.291, 0.7175], ["Mg", 0.4422, 0.2565, 0.7994], ["Mg", 0.1775, 0.9597, 0.5457], ["O", 0.6194, 0.9479, 0.8153], ["Mg", 0.6845, 0.0764, 0.7753], ["O", 0.1805, 0.3828, 0.5045], ["Mg", 0.701, 0.9135, 0.703], ["Mg", 0.4608, 0.1117, 0.5061], ["O", 0.7791, 0.1079, 0.5228], ["Mg", 0.9135, 0.0857, 0.7837], ["O", 0.6839, 0.3156, 0.4779], ["Mg", 0.013, 0.9252, 0.8435], ["Mg", 0.7362, 0.7422, 0.6313], ["Mg", 0.227, 0.8147, 0.8713], ["Mg", 0.9771, 0.3706, 0.6066], ["O", 0.7018, 0.6244, 0.6748], ["Mg", 0.6166, 0.6455, 0.851], ["O", 0.7167, 0.426, 0.949], ["N", 0.9621, 0.5848, 0.8165], ["N", 0.2361, 0.6053, 0.777], ["O", 0.5915, 0.8811, 0.949], ["O", 0.9996, 0.2403, 0.5195], ["N", 0.5752, 0.7974, 0.6164], ["Mg", 0.235, 0.0009, 0.4702], ["Mg", 0.5564, 0.6698, 0.5006], ["N", 0.5215, 0.686, 0.8023], ["Mg", 0.3203, 0.1028, 0.5748], ["Mg", 0.4253, 0.8284, 0.5875], ["O", 0.4893, 0.2677, 0.5311], ["Mg", 0.4829, 0.6774, 0.6474], ["Mg", 0.148, 0.8377, 0.762], ["Mg", 0.0513, 0.1617, 0.5679], ["O", 0.7541, 0.0502, 0.8787], ["O", 0.6079, 0.648, 0.9616], ["O", 0.5586, 0.2548, 0.8435], ["Mg", 0.866, 0.1734, 0.8592], ["Mg", 0.2384, 0.1424, 0.7644], ["N", 0.2625, 0.9671, 0.7511], ["Mg", 0.7543, 0.2726, 0.5276], ["O", 0.4736, 0.0887, 0.6915], ["Mg", 0.77, 0.9068, 0.847], ["Mg", 0.5507, 0.5236, 0.7807], ["O", 0.7875, 0.1737, 0.8094], ["Mg", 0.9347, 0.0989, 0.5014], ["Mg", 0.4869, 0.2298, 0.722], ["O", 0.8205, 0.422, 0.5277], ["O", 0.1315, 0.3886, 0.9234], ["O", 0.3881, 0.7794, 0.9545], ["Mg", 0.7925, 0.7654, 0.5421], ["O", 0.5554, 0.8505, 0.7239], ["Mg", 0.3619, 0.6197, 0.8178], ["Mg", 0.2342, 0.3276, 0.704], ["O", 0.186, 0.1812, 0.601], ["Mg", 0.5794, 0.502, 0.9268], ["Mg", 0.4505, 0.8942, 0.9116], ["O", 0.158, 0.8754, 0.9236], ["Mg", 0.6385, 0.946, 0.5959], ["O", 0.7717, 0.078, 0.9586], ["O", 0.8312, 0.4173, 0.6305], ["O", 0.199, 0.6237, 0.694], ["Mg", 0.5609, 0.1731, 0.653], ["Mg", 0.9577, 0.6382, 0.5846], ["O", 0.0131, 0.0512, 0.6741], ["Mg", 0.7693, 0.463, 0.4742], ["Mg", 0.612, 0.0566, 0.9425], ["Mg", 0.3384, 0.0872, 0.6572], ["Mg", 0.1393, 0.2199, 0.4903], ["O", 0.4692, 0.599, 0.7025], ["O", 0.3459, 0.2817, 0.7497], ["O", 0.3212, 0.4075, 0.6624], ["O", 0.9147, 0.2861, 0.9664], ["N", 0.3347, 0.6845, 0.6151], ["Mg", 0.4768, 0.4475, 0.6729], ["Mg", 0.766, 0.4718, 0.5764], ["Mg", 0.2626, 0.5264, 0.4783], ["O", 0.5853, 0.2066, 0.9681], ["O", 0.2435, 0.5846, 0.946], ["O", 0.9886, 0.1069, 0.895], ["O", 0.1283, 0.6099, 0.4566], ["Mg", 0.6264, 0.8127, 0.7772], ["O", 0.4581, 0.7478, 0.539], ["O", 0.6789, 0.1085, 0.6162], ["N", 0.7594, 0.7238, 0.7538], ["Mg", 0.7674, 0.2598, 0.6228], ["Mg", 0.1657, 0.0027, 0.7011], ["O", 0.2396, 0.6115, 0.5285], ["O", 0.3287, 0.4105, 0.5734], ["O", 0.5157, 0.7363, 0.8873], ["Mg", 0.8215, 0.5781, 0.7815], ["O", 0.4015, 0.6528, 0.4666], ["N", 0.0705, 0.1646, 0.7924], ["Mg", 0.2507, 0.4724, 0.8881], ["Mg", 0.0046, 0.8126, 0.9312], ["N", 0.6009, 0.327, 0.6814], ["O", 0.5508, 0.0253, 0.5481], ["Mg", 0.6686, 0.9851, 0.508], ["O", 0.5938, 0.2199, 0.7648], ["Mg", 0.4901, 0.8358, 0.8374], ["Mg", 0.1021, 0.5561, 0.7395], ["O", 0.613, 0.5465, 0.464], ["O", 0.2948, 0.9363, 0.583], ["O", 0.0775, 0.0748, 0.4614], ["Mg", 0.8961, 0.6829, 0.863], ["Mg", 0.2894, 0.3075, 0.618], ["Mg", 0.1113, 0.6905, 0.5076], ["Mg", 0.9602, 0.8951, 0.6707], ["O", 0.4252, 0.1802, 0.6134], ["Mg", 0.0081, 0.4496, 0.8513], ["O", 0.3608, 0.332, 0.9758], ["Mg", 0.5089, 0.4069, 0.5795], ["Mg", 0.263, 0.5602, 0.6472], ["O", 0.5052, 0.0565, 0.9002], ["Mg", 0.5983, 0.6438, 0.5818], ["Mg", 0.184, 0.4735, 0.554], ["O", 0.5767, 0.068, 0.4624], ["Mg", 0.1234, 0.6601, 0.8189], ["O", 0.9217, 0.8636, 0.8874], ["Mg", 0.0703, 0.5445, 0.9398], ["Mg", 0.0124, 0.2925, 0.7579], ["Mg", 0.9811, 0.4064, 0.5146], ["O", 0.9314, 0.4637, 0.4626], ["O", 0.1751, 0.8523, 0.5009], ["N", 0.3578, 0.9164, 0.8605], ["Mg", 0.3836, 0.6466, 0.911], ["N", 0.7753, 0.6415, 0.5822], ["O", 0.264, 0.6427, 0.8669], ["Mg", 0.2367, 0.2641, 0.9425], ["O", 0.653, 0.4956, 0.8737], ["O", 0.1756, 0.3946, 0.8404], ["O", 0.8111, 0.8295, 0.6717], ["Mg", 0.1322, 0.0514, 0.9196], ["O", 0.965, 0.5768, 0.7032], ["N", 0.1252, 0.1501, 0.972], ["Mg", 0.3736, 0.6087, 0.5619], ["O", 0.6652, 0.3196, 0.5791], ["O", 0.1335, 0.3948, 0.7432], ["O", 0.0267, 0.4865, 0.5685], ["O", 0.4274, 0.4414, 0.8096], ["Mg", 0.8342, 0.6804, 0.7025], ["O", 0.5459, 0.5185, 0.623], ["O", 0.2182, 0.1671, 0.6876], ["Mg", 0.9503, 0.4157, 0.6841], ["Mg", 0.1738, 0.2201, 0.8404], ["Mg", 0.2219, 0.7522, 0.961], ["Mg", 0.609, 0.6868, 0.717], ["Mg", 0.8783, 0.8583, 0.7575], ["Mg", 0.609, 0.0959, 0.8575], ["Mg", 0.5091, 0.406, 0.8599], ["O", 0.9044, 0.9225, 0.4589], ["Mg", 0.6845, 0.3019, 0.8077], ["Mg", 0.569, 0.176, 0.574], ["Mg", 0.2248, 0.825, 0.6267], ["Mg", 0.6605, 0.7613, 0.9167], ["O", 0.0586, 0.6968, 0.969], ["O", 0.9176, 0.2056, 0.6007], ["N", 0.3968, 0.4157, 0.463], ["O", 0.0264, 0.8261, 0.7208], ["Mg", 0.0624, 0.6987, 0.6794], ["Mg", 0.8655, 0.0088, 0.9176], ["N", 0.2811, 0.1255, 0.5134], ["Mg", 0.7142, 0.3247, 0.7292]]}, "structure_after_r2scan": {"lattice_angstrom": [[11.771, 0.0, 0.0], [0.0, 11.771, 0.0], [0.0, 0.0, 34.224]], "sites_fractional": [["Al", 0.9942, 0.9982, 0.4261], ["In", 0.3267, 0.3075, 0.422], ["Al", 0.0242, 0.5364, 0.4321], ["In", 0.2969, 0.7747, 0.4189], ["Al", 0.4843, 0.9828, 0.4305], ["In", 0.6768, 0.2095, 0.4296], ["Al", 0.4726, 0.5421, 0.4404], ["In", 0.7728, 0.7941, 0.438], ["As", 0.1208, 0.374, 0.3931], ["As", 0.3926, 0.1269, 0.3853], ["As", 0.1143, 0.8712, 0.3868], ["As", 0.395, 0.6217, 0.3785], ["As", 0.5941, 0.3747, 0.3865], ["As", 0.8727, 0.1368, 0.3917], ["As", 0.6172, 0.8732, 0.3887], ["As", 0.8833, 0.6424, 0.3909], ["Al", 0.0008, 0.2538, 0.3464], ["In", 0.2475, 0.0025, 0.3442], ["Al", 0.9982, 0.7513, 0.3437], ["In", 0.2439, 0.4948, 0.3431], ["Al", 0.5027, 0.2508, 0.3411], ["In", 0.7515, 0.0029, 0.3448], ["Al", 0.5087, 0.7538, 0.3418], ["In", 0.7477, 0.4981, 0.3477], ["As", 0.1142, 0.125, 0.3009], ["As", 0.3858, 0.375, 0.3009], ["As", 0.1142, 0.625, 0.3009], ["As", 0.3858, 0.875, 0.3009], ["As", 0.6142, 0.125, 0.3009], ["As", 0.8858, 0.375, 0.3009], ["As", 0.6142, 0.625, 0.3009], ["As", 0.8858, 0.875, 0.3009], ["Al", 0.0, 0.0, 0.258], ["In", 0.25, 0.25, 0.258], ["Al", 0.0, 0.5, 0.258], ["In", 0.25, 0.75, 0.258], ["Al", 0.5, 0.0, 0.258], ["In", 0.75, 0.25, 0.258], ["Al", 0.5, 0.5, 0.258], ["In", 0.75, 0.75, 0.258], ["As", 0.1142, 0.375, 0.215], ["As", 0.3858, 0.125, 0.215], ["As", 0.1142, 0.875, 0.215], ["As", 0.3858, 0.625, 0.215], ["As", 0.6142, 0.375, 0.215], ["As", 0.8858, 0.125, 0.215], ["As", 0.6142, 0.875, 0.215], ["As", 0.8858, 0.625, 0.215], ["Al", 0.0, 0.25, 0.172], ["In", 0.25, 0.0, 0.172], ["Al", 0.0, 0.75, 0.172], ["In", 0.25, 0.5, 0.172], ["Al", 0.5, 0.25, 0.172], ["In", 0.75, 0.0, 0.172], ["Al", 0.5, 0.75, 0.172], ["In", 0.75, 0.5, 0.172], ["As", 0.1142, 0.125, 0.129], ["As", 0.3858, 0.375, 0.129], ["As", 0.1142, 0.625, 0.129], ["As", 0.3858, 0.875, 0.129], ["As", 0.6142, 0.125, 0.129], ["As", 0.8858, 0.375, 0.129], ["As", 0.6142, 0.625, 0.129], ["As", 0.8858, 0.875, 0.129], ["Al", 0.0018, 0.9985, 0.0893], ["In", 0.2466, 0.257, 0.0846], ["Al", 0.0009, 0.4972, 0.0846], ["In", 0.2604, 0.7395, 0.0848], ["Al", 0.5032, 0.9962, 0.0854], ["In", 0.7457, 0.2539, 0.0851], ["Al", 0.4958, 0.505, 0.0857], ["In", 0.742, 0.7541, 0.0864], ["As", 0.1133, 0.3809, 0.038], ["As", 0.3898, 0.1242, 0.0435], ["As", 0.1133, 0.8706, 0.0468], ["As", 0.4017, 0.6302, 0.0377], ["As", 0.6013, 0.3789, 0.0422], ["As", 0.8936, 0.1231, 0.0481], ["As", 0.61, 0.8714, 0.0396], ["As", 0.8714, 0.6197, 0.0439], ["Al", 0.0093, 0.2249, 0.9989], ["In", 0.2082, 0.0425, 0.0125], ["Al", 0.9759, 0.7611, 0.0069], ["In", 0.2809, 0.4846, 0.9962], ["Al", 0.4772, 0.2616, 0.9961], ["In", 0.7857, 0.9717, 0.007], ["Al", 0.5161, 0.765, 0.9797], ["In", 0.7151, 0.5265, 0.9989], ["O", 0.5309, 0.5318, 0.5405], ["N", 0.0338, 0.7815, 0.627], ["N", 0.0035, 0.0004, 0.5489], ["O", 0.6857, 0.4379, 0.7762], ["Mg", 0.3577, 0.0814, 0.8729], ["N", 0.7859, 0.0094, 0.7357], ["Mg", 0.8326, 0.066, 0.5744], ["Mg", 0.8736, 0.1205, 0.7026], ["Mg", 0.3146, 0.6345, 0.7291], ["Mg", 0.3961, 0.9388, 0.7152], ["O", 0.4201, 0.4774, 0.9027], ["O", 0.7299, 0.7413, 0.8658], ["O", 0.8799, 0.9279, 0.8074], ["Mg", 0.6778, 0.4682, 0.6544], ["O", 0.6929, 0.803, 0.4942], ["Mg", 0.7455, 0.2508, 0.9643], ["Mg", 0.8052, 0.4632, 0.8997], ["Mg", 0.2411, 0.4104, 0.7845], ["Mg", 0.9946, 0.2731, 0.9177], ["O", 0.8948, 0.8528, 0.9771], ["O", 0.7852, 0.9047, 0.5741], ["O", 0.9258, 0.5929, 0.9108], ["O", 0.9646, 0.7467, 0.535], ["Mg", 0.95, 0.8675, 0.5842], ["O", 0.228, 0.1583, 0.8976], ["O", 0.3066, 0.1399, 0.8201], ["O", 0.0657, 0.3459, 0.6546], ["Mg", 0.3314, 0.3192, 0.5185], ["Mg", 0.0024, 0.8848, 0.5036], ["O", 0.8957, 0.3356, 0.8758], ["Mg", 0.5472, 0.4038, 0.4969], ["O", 0.2808, 0.919, 0.67], ["Mg", 0.3441, 0.7877, 0.5006], ["N", 0.3683, 0.9072, 0.4543], ["Mg", 0.0787, 0.179, 0.6452], ["N", 0.1295, 0.8297, 0.8201], ["Mg", 0.2663, 0.9532, 0.8112], ["N", 0.8637, 0.2835, 0.7185], ["Mg", 0.4284, 0.2493, 0.7999], ["Mg", 0.1632, 0.9336, 0.5557], ["O", 0.6086, 0.9412, 0.8155], ["Mg", 0.6673, 0.0699, 0.7746], ["O", 0.1743, 0.3856, 0.5035], ["Mg", 0.6842, 0.9136, 0.7009], ["Mg", 0.4647, 0.1201, 0.5042], ["O", 0.7761, 0.1088, 0.521], ["Mg", 0.8961, 0.0789, 0.7835], ["O", 0.6827, 0.3177, 0.4767], ["Mg", 0.0036, 0.9176, 0.8428], ["Mg", 0.727, 0.7373, 0.6325], ["Mg", 0.216, 0.8072, 0.871], ["Mg", 0.9743, 0.3688, 0.6084], ["O", 0.6913, 0.6191, 0.675], ["Mg", 0.6065, 0.6397, 0.8513], ["O", 0.7149, 0.423, 0.9488], ["N", 0.9504, 0.5764, 0.8184], ["N", 0.2258, 0.5889, 0.7761], ["O", 0.5853, 0.8744, 0.95], ["O", 0.9941, 0.2394, 0.5158], ["N", 0.5677, 0.7968, 0.6171], ["Mg", 0.2342, 0.0029, 0.4751], ["Mg", 0.551, 0.6693, 0.501], ["N", 0.5081, 0.6781, 0.803], ["Mg", 0.3096, 0.112, 0.5688], ["Mg", 0.4155, 0.8263, 0.5892], ["O", 0.4913, 0.273, 0.5305], ["Mg", 0.4748, 0.6747, 0.6475], ["Mg", 0.1257, 0.8499, 0.7611], ["Mg", 0.0426, 0.1632, 0.5639], ["O", 0.7494, 0.0464, 0.878], ["O", 0.6032, 0.6421, 0.9623], ["O", 0.5458, 0.2463, 0.8443], ["Mg", 0.8621, 0.1728, 0.8578], ["Mg", 0.2185, 0.1416, 0.7693], ["N", 0.2466, 0.9745, 0.7512], ["Mg", 0.7495, 0.2736, 0.5268], ["O", 0.4662, 0.0796, 0.6887], ["Mg", 0.761, 0.9019, 0.8468], ["Mg", 0.5393, 0.5169, 0.7811], ["O", 0.7713, 0.1671, 0.8095], ["Mg", 0.9296, 0.097, 0.4989], ["Mg", 0.4642, 0.2208, 0.721], ["O", 0.817, 0.4226, 0.5276], ["O", 0.1241, 0.3853, 0.925], ["O", 0.3807, 0.7753, 0.9552], ["Mg", 0.7877, 0.7615, 0.541], ["O", 0.5431, 0.8455, 0.7243], ["Mg", 0.3498, 0.6065, 0.8173], ["Mg", 0.2083, 0.3203, 0.6986], ["O", 0.1765, 0.193, 0.594], ["Mg", 0.5742, 0.4965, 0.9273], ["Mg", 0.4443, 0.887, 0.9122], ["O", 0.1423, 0.8639, 0.9228], ["Mg", 0.6312, 0.9443, 0.5947], ["O", 0.768, 0.0726, 0.958], ["O", 0.825, 0.4135, 0.6313], ["O", 0.1881, 0.6248, 0.6926], ["Mg", 0.5544, 0.1716, 0.6525], ["Mg", 0.9531, 0.6363, 0.5848], ["O", 0.0078, 0.0504, 0.6753], ["Mg", 0.7676, 0.4663, 0.474], ["Mg", 0.6067, 0.0507, 0.9433], ["Mg", 0.3404, 0.0633, 0.6488], ["Mg", 0.1372, 0.223, 0.488], ["O", 0.4566, 0.5965, 0.702], ["O", 0.3249, 0.2725, 0.7506], ["O", 0.3095, 0.4058, 0.6618], ["O", 0.9107, 0.2821, 0.967], ["N", 0.3263, 0.6826, 0.6152], ["Mg", 0.4648, 0.4455, 0.6727], ["Mg", 0.7626, 0.471, 0.5767], ["Mg", 0.259, 0.5275, 0.4784], ["O", 0.5825, 0.2028, 0.9683], ["O", 0.2379, 0.5806, 0.9452], ["O", 0.9834, 0.1076, 0.8954], ["O", 0.1292, 0.617, 0.4553], ["Mg", 0.6132, 0.8049, 0.7777], ["O", 0.4528, 0.7473, 0.5403], ["O", 0.675, 0.107, 0.6157], ["N", 0.7456, 0.7138, 0.7548], ["Mg", 0.7643, 0.2564, 0.6218], ["Mg", 0.168, 0.0143, 0.6984], ["O", 0.2343, 0.6075, 0.5291], ["O", 0.3268, 0.4088, 0.573], ["O", 0.5087, 0.731, 0.8883], ["Mg", 0.8091, 0.5701, 0.7826], ["O", 0.3982, 0.6546, 0.4672], ["N", 0.0487, 0.1657, 0.7966], ["Mg", 0.2406, 0.4675, 0.8883], ["Mg", 0.9867, 0.7854, 0.93], ["N", 0.5858, 0.3238, 0.6814], ["O", 0.5491, 0.0279, 0.5463], ["Mg", 0.6666, 0.9832, 0.5076], ["O", 0.5742, 0.2126, 0.7643], ["Mg", 0.478, 0.8267, 0.8381], ["Mg", 0.0948, 0.5467, 0.7373], ["O", 0.6099, 0.5489, 0.4637], ["O", 0.2953, 0.951, 0.5872], ["O", 0.0762, 0.0691, 0.4618], ["Mg", 0.8868, 0.6817, 0.8627], ["Mg", 0.2901, 0.2986, 0.6184], ["Mg", 0.1081, 0.6885, 0.5082], ["Mg", 0.9514, 0.8939, 0.6723], ["O", 0.4217, 0.1776, 0.6101], ["Mg", 0.0039, 0.4285, 0.8429], ["O", 0.357, 0.3289, 0.9762], ["Mg", 0.5053, 0.4054, 0.5782], ["Mg", 0.2542, 0.5571, 0.6469], ["O", 0.4997, 0.0487, 0.901], ["Mg", 0.5924, 0.6441, 0.5817], ["Mg", 0.1801, 0.4678, 0.5541], ["O", 0.5752, 0.0679, 0.4612], ["Mg", 0.1131, 0.6537, 0.8166], ["O", 0.9125, 0.8589, 0.8869], ["Mg", 0.0626, 0.5415, 0.9419], ["Mg", 0.9933, 0.2868, 0.7583], ["Mg", 0.978, 0.4065, 0.5143], ["O", 0.9307, 0.4745, 0.4637], ["O", 0.175, 0.8505, 0.5051], ["N", 0.348, 0.9098, 0.8613], ["Mg", 0.3757, 0.6409, 0.9105], ["N", 0.7707, 0.6415, 0.5828], ["O", 0.2555, 0.6352, 0.8664], ["Mg", 0.2301, 0.2593, 0.944], ["O", 0.646, 0.4911, 0.8741], ["O", 0.1694, 0.3838, 0.8404], ["O", 0.8015, 0.8264, 0.6724], ["Mg", 0.1232, 0.0432, 0.921], ["O", 0.9535, 0.5696, 0.7029], ["N", 0.1213, 0.144, 0.9736], ["Mg", 0.3678, 0.6049, 0.5627], ["O", 0.6636, 0.3185, 0.5791], ["O", 0.1157, 0.384, 0.7416], ["O", 0.0235, 0.4836, 0.5701], ["O", 0.4193, 0.4318, 0.81], ["Mg", 0.8228, 0.6743, 0.7038], ["O", 0.5375, 0.5169, 0.6226], ["O", 0.2234, 0.1637, 0.675], ["Mg", 0.9347, 0.4077, 0.6855], ["Mg", 0.1626, 0.2115, 0.844], ["Mg", 0.2143, 0.7488, 0.9601], ["Mg", 0.598, 0.6812, 0.7173], ["Mg", 0.8594, 0.8522, 0.7567], ["Mg", 0.6023, 0.0887, 0.8578], ["Mg", 0.5011, 0.3991, 0.8606], ["O", 0.9025, 0.9204, 0.4585], ["Mg", 0.6682, 0.2939, 0.8074], ["Mg", 0.5646, 0.1757, 0.5736], ["Mg", 0.2165, 0.8095, 0.633], ["Mg", 0.6552, 0.756, 0.917], ["O", 0.0587, 0.6903, 0.9727], ["O", 0.9156, 0.2036, 0.6], ["N", 0.394, 0.4187, 0.4632], ["O", 0.0059, 0.8162, 0.7218], ["Mg", 0.0466, 0.6941, 0.6799], ["Mg", 0.8616, 0.0049, 0.9163], ["N", 0.2877, 0.1422, 0.5081], ["Mg", 0.696, 0.3164, 0.729]]}, "definitions": "The barrier for holes is the channel's valence edge less the insulator's, and that for electrons is the insulator's conduction edge less the channel's. By our own rule, the glass's valence edge passes over one filled level for every 20 anions, which in oxides usually puts it 0.2 to 0.7 eV under the highest, and with nitrogen can put it further. Its conduction edge passes over up to as many empty levels that are spread over fewer than ten atoms.", "run_times": ["r²SCAN and HSE06 on the channel's crystal in our DFT code (8 atoms): 322 s on 16 vCPUs (Intel Xeon).", "melt, quench and vibrations of the glass with PET-MAD, 6 runs (136 atoms): 2,658 to 3,147 s each on 4 vCPUs (AMD EPYC).", "r²SCAN relaxation of the glass in our DFT code, 6 runs (136 atoms): 67 to 724 s each on 16 vCPUs (AMD EPYC, Intel Xeon).", "levels of the glass in our DFT code, once with HSE06 and twice with dielectric-dependent PBE0, 6 runs (136 atoms): 313 to 885 s each on 16 vCPUs (AMD EPYC, Intel Xeon).", "melt and quench of the insulator on the channel with PET-MAD, 10 runs (286 atoms): 652 to 2,555 s each on 16 vCPUs (AMD EPYC, Intel Xeon).", "r²SCAN relaxation of the stack in our DFT code, 10 runs (286 atoms): 319 to 867 s each on 16 vCPUs (AMD EPYC, Intel Xeon)."]}